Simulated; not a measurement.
{"formula": "C16H20Co3N14O12", "space_group": "P-1", "property": "magnetic ordering temperature, exchange couplings and magnons", "method": {"name": "r²SCAN+rVV10 fit to collinear orders' energies, with a classical Monte Carlo", "program": "The DFT code and UppASD 6.0.2", "known_error": "On insulators in our tests, it came within a quarter of the measured ordering temperature for 8 of 17, and was mostly too high."}, "notes": ["These values belong to the calculated collinear order, which may well not be the real one, and another order would have others.", "The couplings are from the energies of collinear orders, with the relaxed crystal held. 13 runs were made, in cells of up to 130 atoms. The k-meshes have 8 to 18 points.", "The Curie–Weiss temperature is much rougher than an ordering temperature, and can have the wrong sign where couplings compete.", "A coupling's neighbours are the number of such pairs that an atom of its first site has, on average.", "With the same couplings, quantum spins S would have mean-field and Curie–Weiss temperatures (S + 1)/S times as large as these classical ones.", "An element's sites are numbered as they come in the structure.", "The remaining notes are on the crystal's structure and ground state.", "r²SCAN makes azides too stable beside N₂. So an azide can seem stable though the real one would release energy by giving off N₂.", "Without a U, the gap in r²SCAN+rVV10 of a compound with moments on an open d shell can be several times too narrow.", "r²SCAN+rVV10 can choose the wrong magnetic order, or give one to a crystal that really has none."], "caution": "Some of these results are doubtful; see the notes after them.", "values": {"curie_temperature_K": null, "mean_field_temperature_K": 64, "curie_weiss_temperature_K": 64, "model_keeps_the_order": true, "magnon_bandwidth_meV": 22, "mean_spins_with_what_they_induce_μB": {"Co1": 3.0, "Co2": 3.0}, "chief_couplings": [{"pair": "Co2–Co2", "distance_Å": 3.14, "neighbours": 1, "J_meV": 6.0}, {"pair": "Co2–Co2", "distance_Å": 6.92, "neighbours": 1, "J_meV": 0.17}, {"pair": "Co1–Co2", "distance_Å": 3.46, "neighbours": 2, "J_meV": 9.4}, {"pair": "Co1–Co2", "distance_Å": 6.48, "neighbours": 2, "J_meV": -0.09}]}, "structure": {"cell": {"a": 8.348, "b": 8.762, "c": 9.898, "alpha": 105.59, "beta": 112.79, "gamma": 94.14}, "sites": [["Co", "1a", 0, 0, 0], ["Co", "2i", 0.0063, 0.0506, 0.6671], ["C", "2i", 0.1834, 0.3051, 0.9873], ["C", "2i", 0.2479, 0.8735, 0.8506], ["C", "2i", 0.2818, 0.4773, 0.0541], ["C", "2i", 0.3073, 0.5447, 0.9509], ["C", "2i", 0.3454, 0.5723, 0.2088], ["C", "2i", 0.3904, 0.7689, 0.8789], ["C", "2i", 0.432, 0.7313, 0.2547], ["C", "2i", 0.4547, 0.7922, 0.1475], ["O", "2i", 0.0259, 0.4522, 0.2815], ["O", "2i", 0.114, 0.2509, 0.0623], ["O", "2i", 0.1533, 0.7838, 0.4034], ["O", "2i", 0.1788, 0.2297, 0.8583], ["O", "2i", 0.1826, 0.89, 0.7191], ["O", "2i", 0.2168, 0.9377, 0.9647], ["N", "2i", 0.1359, 0.0277, 0.2301], ["N", "2i", 0.1562, 0.1186, 0.5501], ["N", "2i", 0.1862, 0.2561, 0.5567], ["N", "2i", 0.2195, 0.3898, 0.5648], ["N", "2i", 0.291, 0.0893, 0.2935], ["N", "2i", 0.3908, 0.6984, 0.9976], ["N", "2i", 0.4389, 0.1484, 0.3515], ["H", "2i", 0.0617, 0.3803, 0.2084], ["H", "2i", 0.0778, 0.425, 0.3767], ["H", "2i", 0.1028, 0.6672, 0.3572], ["H", "2i", 0.2041, 0.8083, 0.5151], ["H", "2i", 0.2591, 0.4784, 0.8293], ["H", "2i", 0.3292, 0.523, 0.293], ["H", "2i", 0.3638, 0.672, 0.773], ["H", "2i", 0.4823, 0.8083, 0.3737], ["H", "2i", 0.4761, 0.0861, 0.8221], ["H", "2i", 0.5204, 0.8447, 0.9191]], "relaxed_in": "r²SCAN+rVV10", "starting_structure": "a measured one from the Crystallography Open Database"}, "ground_state": {"method": "r²SCAN+rVV10", "program": "dft", "energy_above_hull_meV_per_atom": 257, "magnetic_order": "ferromagnetic", "kind_of_order_is_decided_in_this_method": false}, "notes_on_the_results": {"notes": ["They are fitted to E = −Σ J e·e over pairs of unit vectors, so a positive J favours parallel spins. There are 6 couplings, out to 8.1 Å, which take in those of longer bonds. Of the couplings, 2 are too small to tell from none, and taken as none. The fit misses the energies by 0.02 meV per spin, where those energies span 17 meV per spin.", "All of one atom's couplings add up to: Co1 +18.6, Co2 +15.5 meV.", "In the model this order is stable against every small turn, so no spiral, canting or other order lies lower.", "In a classical Monte Carlo (UppASD) it orders at 1.9 K, against 64 K in mean field. Its couplings of over a twentieth of the strongest join the spins only into chains. The Monte Carlo's figure then rests on what little holds the order together, and on the shape of the sample that was simulated, so it isn't given as a value. Whether and where the real crystal orders would also depend on quantum fluctuations and on the anisotropy, which is left out.", "The magnons are from linear spin-wave theory without anisotropy, and some spins twist almost freely, at least in one direction, so no stiffness is given for the long waves.", "The remaining notes are on the crystal's structure and ground state.", "Its volume ends 6% smaller than in the measured structure from which it began. The calculation leaves out thermal and zero-point expansion.", "The magnetic order is undecided, since the lowest states are too close to rank with confidence."]}, "run_times": {"this_property": ["r²SCAN+rVV10 single point, 13 runs (spin-polarised): from 31 s (65 atoms, 18 k-points) to 1.9 min (130 atoms, 12 k-points) on 16 vCPUs (AMD EPYC), summing to 12 min.", "UppASD, classical Heisenberg Monte Carlo temperature scan with the model's ground state and spin waves (3 spins and 6 couplings per cell, supercells of some thousands of spins): 26 s on 16 vCPUs (AMD EPYC).", "Together these used 3.4 vCPU-hours."]}}